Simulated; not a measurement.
{"formula": "TiSe", "space_group": "P6_3/mmc", "property": "plasma frequency and Fermi velocity", "method": {"name": "r²SCAN", "program": "The DFT code and BoltzTraP2 26.3.1", "known_error": "In our tests on 28 metals, its plasma frequencies missed the measured ones by 13% in the median and were mostly too high, most of all in the magnets Fe and FeSn, at 1.7 and 2.6 times the measured."}, "notes": ["BoltzTraP2 interpolated the bands from 1624 irreducible k-points. The sums over the Fermi surface are at 300 K, without spin–orbit coupling. The plasma frequency is Drude's, unscreened. All electrons are taken to have one mean free path λ, which isn't calculated. Correlations that make electrons heavier are left out.", "These are the figures of the magnetic order that is given, and can change much with that order.", "The remaining notes are on the crystal's structure and ground state.", "A real form can lie above another if it is made at high pressure or temperature. DFT can also misrank two forms, as r²SCAN puts rutile above anatase, and hcp Co above bcc.", "A non-collinear magnetic order, of which none was calculated, may be lower.", "Without a U, r²SCAN can turn an insulating sulfide or selenide with moments into a metal, as r²SCAN did GaV₄S₈ in our tests, though most such metals had no gap in HSE06 either."], "caution": "The crystal's structure or ground state is in some doubt; see the notes after the results.", "structure": {"cell": {"a": 3.549, "c": 6.62}, "sites": [["Ti", "2a", 0, 0, 0], ["Se", "2c", "1/3", "2/3", 0.25]], "relaxed_in": "r²SCAN", "starting_structure": "a measured one from the Crystallography Open Database"}, "values": {"plasma_frequency_eV": 2.05, "rms_fermi_velocity_1e5_m_per_s": 2.36, "resistivity_times_mean_free_path_1e-16_ohm_m2": 30.9, "lowest_plasma_frequency_eV": 2.04, "highest_plasma_frequency_eV": 2.08, "resistivity_times_mean_free_path_along_best_axis_1e-16_ohm_m2": 29.8, "resistivity_times_mean_free_path_along_worst_axis_1e-16_ohm_m2": 31.5}, "ground_state": {"method": "r²SCAN", "program": "dft", "energy_above_hull_meV_per_atom": 34, "magnetic_order": "antiferromagnetic"}, "notes_on_the_results": {"notes": ["The plasma frequency is 2.04 eV in the ab plane and 2.08 along c, with a root mean square of 2.05.", "The resistivity times λ is 31.5 × 10⁻¹⁶ Ω m² in the ab plane and 29.8 along c, with a harmonic mean of 30.9.", "The remaining notes are on the crystal's structure and ground state.", "Its volume ends 6% larger and its cell's c ends 6% longer than in the measured structure from which it began, which is beyond the usual error.", "The crystal lies 34 meV per atom above another structure of this formula, one built by analogy with a form of TiS, in space group P-6m2.", "Only some starts reach its moments, and DFT often gives such a metal moments that the real one lacks, so this one's may not be real.", "In its magnetic order, a distortion strains the crystal by up to 0.4%, which is averaged out in the structure that is given."]}, "run_times": {"this_property": ["r²SCAN single point with band energies, 8 runs (8 atoms, 2,000 k-points, spin-polarised): from 54 s (bands at 320 k-points) to 3.0 min (bands at 812 k-points) on 16 vCPUs, summing to 14 min.", "BoltzTraP2, band interpolation and Boltzmann transport, 4 runs (8 atoms, 12 bands): from 4 s (99 irreducible k-points) to 21 s (1,624 irreducible k-points) on 4 vCPUs (AMD EPYC), summing to 36 s.", "Together these used 3.8 vCPU-hours."]}}